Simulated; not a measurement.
{"formula": "CsGdNiS3", "space_group": "P2_1/m", "property": "magnetic ground state among collinear orders", "method": {"name": "r²SCAN+rVV10", "program": "dft", "known_error": "On metals of V to Ni other than oxides and halides in our tests, it told rightly whether a magnet has a net moment or is an antiferromagnet in 82 of 96, made strong magnets' net moments 14% too large on average, and gave moments to 13 of 22 that have no magnetic order. Its competing phases and elements may have used any of our builds. Put on one zero, their energies agreed within 0.13 meV per atom in nine of ten, but about one magnetic run in fifty ended in another state."}, "notes": ["The moments are spins alone, and a site's is that within a sphere whose radius is about 0.4 of its atom's shortest bond.", "A label such as S1 counts that element's sites, in the structure's order.", "Plain r²SCAN's moments in the antiferromagnetic metals that we tested were about right where the measured ones are large, but 1 to 2 μB too high where those are about 2 μB or less. Plain r²SCAN also gives moments, small or large, to many metals that have no magnetic order.", "Without a U, r²SCAN+rVV10 can turn an insulating sulfide or selenide with moments into a metal, as r²SCAN did GaV₄S₈ in our tests, though most such metals had no gap in HSE06 either."], "caution": "Some of these results are doubtful; see the notes after them.", "structure": {"cell": {"a": 9.431, "b": 3.957, "c": 9.478, "beta": 110.78}, "sites": [["Cs", "2e", 0.2073, 0.25, 0.2407], ["Gd", "2e", 0.6677, 0.25, 0.145], ["Ni", "2e", 0.0792, 0.25, 0.598], ["S", "2e", 0.1255, 0.25, 0.8472], ["S", "2e", 0.5281, 0.25, 0.84], ["S", "2e", 0.8293, 0.25, 0.46]], "relaxed_in": "r²SCAN+rVV10", "starting_structure": "a calculated one from the Open Quantum Materials Database"}, "values": {"magnetic_order": "antiferromagnetic", "kind_of_order_is_decided_in_this_method": false, "net_moment_μB_per_formula_unit": 0.0, "site_moments_μB": {"Gd": [6.94, -6.94], "Ni": [1.29, -1.29], "S1": [0.13, -0.13], "S2": [0.06, -0.06], "S3": [0.27, -0.27]}, "list_of_orders": [{"order": "the ground state's order (spins opposed in none of the Ni–Ni pairs at 2.74 Å, none of the Gd–Gd pairs at 3.91 Å, all of the Gd–Ni pairs at 3.39 Å and none at 7.51 Å)", "energy_meV_per_magnetic_atom": -17.6}, {"order": "Gd opposed to Ni (spins opposed in none of the Ni–Ni pairs at 2.74 Å, none of the Gd–Gd pairs at 3.91 Å, all of the Gd–Ni pairs at 3.39 Å and all at 7.51 Å)", "energy_meV_per_magnetic_atom": -16.9}, {"order": "spins opposed in none of the Ni–Ni pairs at 2.74 Å, all of the Gd–Gd pairs at 3.91 Å, all of the Gd–Ni pairs at 3.39 Å and none at 7.51 Å", "energy_meV_per_magnetic_atom": -16.3}, {"order": "parallel spins", "energy_meV_per_magnetic_atom": 0}, {"order": "spins opposed in all of the Ni–Ni pairs at 2.74 Å, none of the Gd–Gd pairs at 3.91 Å, all of the Gd–Ni pairs at 3.39 Å and none at 7.51 Å (1.0 μB on Ni)", "energy_meV_per_magnetic_atom": 8.2}]}, "ground_state": {"method": "r²SCAN+rVV10", "program": "dft", "energy_above_hull_meV_per_atom": 72}, "notes_on_the_results": {"notes": ["By their coarse meshes of k-points, the list's energies can be several meV off.", "The magnetic order is undecided, since the lowest states are too close to rank with confidence. One of them has a net moment of 5.0 μB per formula unit, and the values are for another. Ni spins are parallel out to 7.91 Å, and opposed in all of the Ni–Ni pairs at 8.50 Å and in all at 8.99 Å. Gd spins are parallel out to 7.91 Å, and opposed in all of the Gd–Gd pairs at 7.94 Å and in all at 8.62 Å.", "This is the lowest state found from 26 collinear starts. The list's distances and energies, per Gd or Ni atom, are from rougher runs with fewer k-points, on the structure relaxed from parallel spins. With the two compared states relaxed and with the full k-points, this state lies 18.0 meV per Gd or Ni atom below parallel spins. The list leaves out further states, from −15.6 up."]}}